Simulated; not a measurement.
{"formula": "NaLiMgO2", "space_group": "P3m1", "property": "orbital make-up of the electronic states", "method": {"name": "r²SCAN, with Löwdin's projections of the states", "program": "our DFT code", "known_error": "In our tests on 61 crystals, our DFT code and VASP agreed within 0.05 eV on a centre and 1 point on a share nine times in ten, but another choice of orbitals often changes a share by 10 to 60% of itself, and typically moves a centre by 0.1 eV, or by 0.3 for an early metal's d and 0.7 for a metal's p."}, "notes": ["Our DFT code projects the states on free atoms' orbitals, made orthogonal by Löwdin's method, and our own script averages over energy, so counts and shares are approximate.", "A shell's centre is the mean energy of the middle 80% of its filled states, over all its element's atoms, and its marks are the means around their 10% and 90% points. Its count includes its share of the bonds, so a formally empty shell has one too.", "What a shell has below the lowest energy that is counted, as in the 2s bands of N, O and F, is left out, so its count can be short.", "Energies are from the valence-band top, and states are counted down to −12 eV. A shell may have gaps between its marks, so its centre is a mean and needn't be a level. Weight in a distant band can pull a mark far out, and the centre too.", "The shares of the highest filled and the lowest empty state are means over any states that are degenerate with them. Those within 0.3 eV can differ, since a flatter band nearby can outweigh that state.", "The remaining notes are on the crystal's structure and ground state.", "The gap in r²SCAN is typically 20 to 30% too narrow, by our tests."], "caution": "Some of these results are doubtful; see the notes after them.", "values": {"filled_shells": {"O 2p": {"electrons_per_atom": 5.5, "centre_eV": -1.46, "lower_mark_eV": -3.0, "upper_mark_eV": -0.4}}, "shares_within_0.3_eV_of_the_valence_band_top_percent": {"O 2p": 97, "the rest": 3}, "shares_within_0.3_eV_of_the_conduction_band_bottom_percent": {"O 2p": 3, "the rest": 97}, "shares_of_the_highest_filled_state_percent": {"O 2p": 98, "the rest": 2}, "shares_of_the_lowest_empty_state_percent": {"the rest": 100}}, "structure": {"cell": {"a": 3.289, "c": 5.791}, "sites": [["Na", "1a", 0, 0, 0], ["Li", "1b", "1/3", "2/3", 0.2968], ["Mg", "1c", "2/3", "1/3", 0.5958], ["O", "1b", "1/3", "2/3", 0.699], ["O", "1c", "2/3", "1/3", 0.2556]], "relaxed_in": "r²SCAN", "starting_structure": "a calculated one, made by putting other elements into a structure from the Materials Project or the Crystallography Open Database and relaxing it with the learned potential PET-OMat"}, "ground_state": {"method": "r²SCAN", "program": "our DFT code", "energy_above_hull_meV_per_atom": 37, "magnetic_order": "none"}, "notes_on_the_results": {"notes": ["The rest of the states lies in shells that aren't named, such as most elements' outer s, or in no orbital, as between the atoms. At the conduction-band bottom it is so large that the named shells are a poor description. Most metals' empty p shells aren't projected on, so their neighbours' counts and shares take in part of that weight."]}, "run_times": {"this_property": ["Our DFT code, r²SCAN single point with density of states (5 atoms, 405 k-points, 3,610-point k-mesh for the density of states): 30 s on 4 vCPUs (Intel Xeon)."]}}